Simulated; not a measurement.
{"formula": "Ag2HfF6", "space_group": "P-62m", "property": "vacancy", "of": {"defect": "Ag vacancy", "charge": 0}, "method": {"name": "r²SCAN supercell, relaxed in a fixed cell", "program": "dft", "known_error": "In 25 pure metals the vacancy's energy was 0.3 eV from the measured one on average and up to 1.1 eV off, and five vacancies other than O's in compounds with a gap were 0.2 to 1.1 eV too low; no alloy or metallic compound was checked, and of magnetic compounds only two oxides, whose O vacancies were 0.3 and 0.9 eV too high."}, "notes": ["It is in a supercell of 81 atoms that repeats every 10.2 Å.", "In the compound the chemical potential of Ag is at most its element's, and wherever it is lower, the vacancy costs less by as much.", "Only the neutral defect was calculated, though in a crystal with a gap a charged one may cost less.", "The values leave out spin–orbit coupling.", "The remaining notes are on the crystal's structure and ground state.", "r²SCAN puts Cu's and Ag's filled d levels too high, so such a compound's gap is typically 1 to 2 eV too narrow, and can close.", "With spin–orbit coupling a gap in r²SCAN is usually too narrow, so it needn't be nearer the real one than the gap without."], "caution": "Some of these results are doubtful; see the notes after them.", "structure": {"cell": {"a": 6.143, "c": 3.411}, "sites": [["Ag", "2c", "1/3", "2/3", 0], ["Hf", "1b", 0, 0, 0.5], ["F", "3f", 0.2279, 0, 0], ["F", "3g", 0.664, 0, 0.5]], "relaxed_in": "r²SCAN", "starting_structure": "a calculated one, made by putting other elements into a structure from the Materials Project or the Crystallography Open Database and relaxing it with the learned potential PET-OMat"}, "values": {"formation_energy_with_its_atom_put_in_its_element_eV": 1.55, "the_same_with_no_atom_moved_eV": 1.94, "element_as": "fcc Ag (space group Fm-3m)", "change_of_net_moment_muB": 1.0}, "ground_state": {"method": "r²SCAN", "program": "dft", "energy_above_hull_meV_per_atom": 15, "magnetic_order": "none"}, "notes_on_the_results": {"notes": ["Relaxing moves the nearest atoms: 9 F by up to 0.11 Å outwards.", "The crystal's gap in r²SCAN is 3.02 eV, and the vacancy leaves 1.0 holes in the valence band or near it. Electrons or holes crowd the band of so small a cell, and an estimate of that, 0.10 eV, has been taken off the energy. Even so, the vacancy's energy can lie 0.5 eV from a lone one's.", "Many real oxides, nitrides and halides trap a hole on one or two anions beside a cation's vacancy, and a functional without exact exchange tends to spread it. So such a vacancy's empty levels may lie much deeper in the gap, and nothing here shows that it is a shallow acceptor.", "A learned potential (PET-OMat) gave DFT its first guess, and found no other low minimum by pushing the atoms around this vacancy.", "The remaining notes are on the crystal's structure and ground state.", "The crystal lies 15 meV per atom above another structure of this formula, one built by analogy with a form of K₂HfF₆, in space group C2/c."]}, "run_times": {"this_property": ["The learned potential PET-OMat, relaxations of a supercell with a vacancy (80 atoms, 1 defect position): 41 s on 16 vCPUs (Intel Xeon).", "r²SCAN relaxation in a fixed cell, 3 runs (2×2×2 k-mesh): from 21 s (81 atoms, 5 steps) to 43 s (80 atoms, spin-polarised, 3 steps) on 16 vCPUs (AMD EPYC), summing to 88 s.", "r²SCAN single point, 4 runs (80 atoms, spin-polarised): from 30 s (2×2×2 k-mesh) to 93 s (3×3×3 k-mesh) on 16 vCPUs (AMD EPYC), summing to 3.4 min.", "r²SCAN single point, 2 runs (9 atoms): 7 s (72 k-points) and 9 s (243 k-points) on 4 vCPUs.", "Together these used 89 vCPU-minutes.", "Its runs, timed or not, include those on the perfect crystal, but not any shared ones behind its element's energy."]}}